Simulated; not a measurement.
{"formula": "CsSr2PaO5", "space_group": "Immm", "property": "orbital make-up of the electronic states", "method": {"name": "r²SCAN, with Löwdin's projections of the states", "program": "our DFT code", "known_error": "In our tests on 61 crystals, our DFT code and VASP agreed within 0.05 eV on a centre and 1 point on a share nine times in ten, but another choice of orbitals often changes a share by 10 to 60% of itself, and typically moves a centre by 0.1 eV, or by 0.3 for an early metal's d and 0.7 for a metal's p."}, "notes": ["Our DFT code projects the states on free atoms' orbitals, made orthogonal by Löwdin's method, and our own script averages over energy, so counts and shares are approximate.", "A shell's centre is the mean energy of the middle 80% of its filled states, over all its element's atoms, and its marks are the means around their 10% and 90% points. Its count includes its share of the bonds, so a formally empty shell has one too.", "What a shell has below the lowest energy that is counted, as in the 2s bands of N, O and F, is left out, so its count can be short.", "Energies are from the valence-band top, and states are counted down to −12 eV, or −17 for Cs 5p. A shell may have gaps between its marks, so its centre is a mean and needn't be a level. Weight in a distant band can pull a mark far out, and the centre too.", "In reality the 5f states of Pa are much changed by spin–orbit coupling and by correlation, which are left out, so their figures are only a rough guide.", "The shares of the highest filled and the lowest empty state are means over any states that are degenerate with them. Those within 0.3 eV can differ, since a flatter band nearby can outweigh that state.", "The rest of the states lies in shells that aren't named, such as most elements' outer s, or in no orbital, as between the atoms. Most metals' empty p shells aren't projected on, so their neighbours' counts and shares take in part of that weight.", "The empty d shell of Sr is projected on for the shares, and not for the counts.", "The empty d shell of Cs isn't projected on, so the other atoms' shares take in part of that weight.", "The d shells of Sr and Pa are wide enough to take in part of the neighbours' states, so their weight in the filled states can be too high.", "These states are calculated without spin–orbit coupling, which would split Cs 5p.", "The remaining notes are on the crystal's structure and ground state.", "Few compounds of Pa have been made, so a missing competing phase is likelier than usual.", "Where empty 5f levels set the gap, that in r²SCAN can be far narrower than a hybrid functional's, and we haven't tested it against measurement.", "With spin–orbit coupling a gap in r²SCAN is usually too narrow, so it needn't be nearer the real one than the gap without."], "values": {"filled_shells": {"Cs 5p": {"electrons_per_atom": 5.9, "centre_eV": -7.46, "lower_mark_eV": -7.6, "upper_mark_eV": -6.9}, "Pa 6d": {"electrons_per_atom": 1.7, "centre_eV": -2.56, "lower_mark_eV": -4.2, "upper_mark_eV": -1.6}, "Pa 5f": {"electrons_per_atom": 1.6, "centre_eV": -1.33, "lower_mark_eV": -2.4, "upper_mark_eV": -0.2}, "O 2p": {"electrons_per_atom": 5.0, "centre_eV": -1.45, "lower_mark_eV": -2.8, "upper_mark_eV": -0.3}}, "shares_within_0.3_eV_of_the_valence_band_top_percent": {"O 2p": 83, "Pa 5f": 6, "Sr 4d": 3, "the rest": 8}, "shares_within_0.3_eV_of_the_conduction_band_bottom_percent": {"Pa 5f": 95, "Sr 4d": 3, "the rest": 1}, "shares_of_the_highest_filled_state_percent": {"O 2p": 89, "Pa 5f": 3, "the rest": 7}, "shares_of_the_lowest_empty_state_percent": {"Pa 5f": 89, "Sr 4d": 8, "the rest": 2}}, "structure": {"cell": {"a": 4.431, "b": 6.491, "c": 11.777}, "sites": [["Cs", "2a", 0, 0, 0], ["Sr", "4j", 0.5, 0, 0.2748], ["Pa", "2c", 0.5, 0.5, 0], ["O", "2d", 0.5, 0, 0.5], ["O", "8l", 0, 0.2177, 0.3606]], "relaxed_in": "r²SCAN", "starting_structure": "a calculated one from the Alexandria database"}, "ground_state": {"method": "r²SCAN", "program": "our DFT code", "energy_above_hull_meV_per_atom": 10, "magnetic_order": "none"}, "notes_on_the_results": {"notes": ["The highest energy at which Cs 5p holds most of the states is −7.08 eV, and the next band begins 3.05 eV above that."]}, "run_times": {"this_property": ["Our DFT code, r²SCAN single point with density of states, 2 runs (9 atoms, 6×6×6 k-mesh, 14×14×14 k-mesh for the density of states): 37 to 45 s each on 16 vCPUs (Intel Xeon).", "Of these, the runs added for the analysis of the shells (methods run: r²SCAN) used 9.9 vCPU-minutes.", "Of these, the runs added for the analysis of the band edges (methods run: r²SCAN) used 12 vCPU-minutes.", "A calculation may also rest on runs that weren't added for it."]}}